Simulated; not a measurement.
{"formula": "HfNbMo4", "space_group": "F-43m", "property": "Bader charges", "method": {"name": "r²SCAN, with Bader's analysis of the density", "program": "our DFT code", "known_error": "In our tests on over 100 crystals, our DFT code's and VASP's mean charges of an element differed by 0.01 e in the median, and by about 0.3 e at most, in perchlorates, where our DFT code's match a calculation with all the electrons."}, "notes": ["A Bader charge is not an oxidation state: in a salt it's usually smaller, and in an alloy it also counts how the atoms share the space.", "Our own script averages the atoms' charges, and gives any maximum of the density on a bond between two like atoms of a non-metal or metalloid to those atoms.", "Electrons between the atoms, as in an electride, count as an atom's unless the density has a maximum there.", "The values leave out spin–orbit coupling."], "structure": {"cell": {"a": 7.491}, "sites": [["Hf", "4a", 0, 0, 0], ["Nb", "4c", 0.25, 0.25, 0.25], ["Mo", "16e", 0.6248, 0.6248, 0.6248]], "relaxed_in": "r²SCAN", "starting_structure": "a calculated one from the Alexandria database"}, "values": {"mean_charges_e": {"Hf": 1.48, "Nb": 0.83, "Mo": -0.58}, "mean_basin_volumes_Å3": {"Hf": 14.5, "Nb": 16.6, "Mo": 18.5}}, "ground_state": {"method": "r²SCAN", "program": "our DFT code", "energy_above_hull_meV_per_atom": 83, "magnetic_order": "none"}, "run_times": {"this_property": ["Our DFT code, r²SCAN single point with Bader charges (6 atoms, 1,024 k-points): 27 s on 4 vCPUs (Intel Xeon)."]}}